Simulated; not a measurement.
{"formula": "CoRhAsO6", "space_group": "P-31c", "property": "plasma frequency and Fermi velocity", "method": {"name": "r²SCAN+U (U = 2.3 eV on Co)", "program": "The DFT code and BoltzTraP2 26.3.1", "known_error": "In our tests on 28 metals, its plasma frequencies missed the measured ones by 13% in the median and were mostly too high, most of all in the magnets Fe and FeSn, at 1.7 and 2.6 times the measured."}, "notes": ["BoltzTraP2 interpolated the bands from 390 irreducible k-points. The sums over the Fermi surface are at 300 K, without spin–orbit coupling. The plasma frequency is Drude's, unscreened. All electrons are taken to have one mean free path λ, which isn't calculated. Correlations that make electrons heavier are left out.", "These figures depend on the U, and this method can leave a real Mott insulator metallic.", "These are the figures of the magnetic order that is given, and can change much with that order.", "The remaining notes are on the crystal's structure and ground state.", "r²SCAN+U can choose the wrong magnetic order, or give one to a crystal that really has none."], "caution": "Some of these results are doubtful; see the notes after them.", "structure": {"cell": {"a": 4.949, "c": 8.677}, "sites": [["Co", "2b", 0, 0, 0], ["Rh", "2c", "1/3", "2/3", 0.25], ["As", "2d", "2/3", "1/3", 0.25], ["O", "12i", 0.0184, 0.3606, 0.6342]], "relaxed_in": "r²SCAN+U (U = 2.3 eV on Co)", "starting_structure": "a calculated one from the Alexandria database"}, "values": {"plasma_frequency_eV": 0.33, "rms_fermi_velocity_1e5_m_per_s": 1.22, "resistivity_times_mean_free_path_1e-16_ohm_m2": 611, "lowest_plasma_frequency_eV": 0.22, "highest_plasma_frequency_eV": 0.37, "resistivity_times_mean_free_path_along_best_axis_1e-16_ohm_m2": 508, "resistivity_times_mean_free_path_along_worst_axis_1e-16_ohm_m2": null, "spin_polarisation_of_current_percent": -100}, "ground_state": {"method": "r²SCAN+U", "program": "dft", "energy_above_hull_meV_per_atom": 78, "magnetic_order": "ferromagnetic", "kind_of_order_is_decided_in_this_method": false}, "notes_on_the_results": {"notes": ["The plasma frequency is 0.37 eV in the ab plane and 0.22 along c, with a root mean square of 0.33.", "The resistivity times λ is 508 × 10⁻¹⁶ Ω m² in the ab plane and 1000 along c, with a harmonic mean of 611. A product of over 999 isn't given as a value, since it is only rough, and the k-mesh's noise can make it far too low.", "The mean plasma frequency is 0.00 eV for the majority spin and 0.33 eV for the minority spin, which add in squares. In these sums the two spins have 0.00 and 0.03 states per eV and atom. With one relaxation time, the current's spin polarisation is 100%, in favour of the minority spin.", "In this method it has few carriers, whose number rests on a slight overlap of the bands, so these figures are only rough.", "The remaining notes are on the crystal's structure and ground state.", "The magnetic order is undecided, since the lowest states are too close to rank with confidence.", "The Co and Rh ions lie on a symmetry axis and, by a rough count from the net moment, may have their d level partly filled, and no run started from a Jahn–Teller distortion that alternates from ion to ion. So r²SCAN+U could have missed a gap that needs such a distortion, or an order of the orbitals or charges.", "The crystal comes out as a metal with its U, which suits insulators: a U favours moments, and an order of charges or orbitals that would open a gap can be missed.", "The ground state leaves out spin–orbit coupling, which is strong on Rh, and can change or remove the moments, and with them the order and any gap."]}, "run_times": {"this_property": ["r²SCAN+U single point with band energies, 5 runs (18 atoms, 294 k-points, spin-polarised): from 18 s (bands at 72 k-points) to 47 s (bands at 390 k-points) on 16 vCPUs (AMD EPYC), summing to 2.8 min.", "BoltzTraP2, band interpolation and Boltzmann transport, 3 runs (18 atoms, 10 bands): from 4 s (72 irreducible k-points) to 5 s (390 irreducible k-points) on 4 vCPUs (Intel Xeon), summing to 13 s.", "Together these used 46 vCPU-minutes."]}}